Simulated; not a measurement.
{"formula": "MoSeS", "space_group": "P-3m1", "property": "point defect", "of": {"defect": "interstitial H"}, "method": {"name": "DD-RSH-CAM supercell at one k-point, with the atoms held where r²SCAN+rVV10 left them after a search in PBEsol, and corrected for its size", "program": "VASP 6.6.1, with our DFT code for the band gap and the permittivities, and pydefect 0.10.1 for the correction", "known_error": "Hydrogen's levels were 0.13 eV from measured ones on average in eight semiconductors."}, "notes": ["Charges from +1 to −1 were calculated, in a supercell of 54 atoms whose images lie 9.7 Å apart. There, at one mean-value k-point, away from Γ, VASP relaxed 13 defect structures with PBEsol, and then, with r²SCAN+rVV10, the best at each charge that the defect held. A relaxation stops, often at its first step in the second functional, once it is predicted to gain under 4 meV more in the first or 8 meV in the second, and that gain is counted. One that runs out of steps may have up to 50 meV left. The size correction (after Kumagai and Oba) uses a static permittivity of 6.3 to 15.8 by axis.", "VASP then ran DD-RSH-CAM on four of the defect's structures and on the perfect cell, with the atoms held. Those are the states that were stable in r²SCAN or might become so, and the hybrid hasn't tested any other charge. The valence-band top is the perfect cell's highest level, moved by r²SCAN's step from its k-point to the true top, and the gap of 1.2 eV is DD-RSH-CAM's by our DFT code. DD-RSH-CAM's share of exact exchange falls from 100% at short range to 8% at long range, which is the inverse of the crystal's electronic permittivity, and is half way between at 0.4 Å. Where a band edge is made of d levels whose shell isn't full, DD-RSH-CAM's gap can be far too wide: by 1 to 3 eV in the monoxides from MnO to NiO (Liu et al., 2020, J. Phys.: Condens. Matter 32, 015502). In our tests it is 0.7 eV too wide in TiO₂, whose shell is empty, and in LiCoO₂, whose cobalt has no moment, it is 6.5 eV where HSE06 gives 4.2.", "Only its likeliest places were calculated, so a lower one may have been missed. Only the nearest neighbours are listed, so longer bonds may be left out."], "caution": "Some of these results are doubtful; see the notes after them.", "values": {"host_band_gap_eV": 1.24, "stable_charges": [1, 0], "transition_levels": [{"charges": "+1/0", "above_valence_band_eV": 1.03, "below_conduction_band_eV": 0.21}]}, "structure": {"cell": {"a": 3.238, "c": 12.775}, "sites": [["Mo", "2d", "1/3", "2/3", 0.2401], ["Se", "2d", "1/3", "2/3", 0.6276], ["S", "2d", "1/3", "2/3", 0.8791]], "relaxed_in": "r²SCAN+rVV10", "starting_structure": "a calculated one from the Open Quantum Materials Database"}, "ground_state": {"method": "r²SCAN+rVV10", "program": "our DFT code", "energy_above_hull_meV_per_atom": 10, "magnetic_order": "none"}, "notes_on_the_results": {"notes": ["As the Fermi level rises through the gap, the defect's charge goes from +1 to 0. (+1/0) lies 1.03 eV above the valence-band top and 0.21 eV below the conduction-band bottom. No negative state was found to be stable in the gap (though the crossing (0/−1) lies only 0.17 eV inside the conduction band).", "Counting from the valence-band top, the study from r²SCAN+rVV10's energies, in HSE06's gap of 1.3 eV, has (+1/−1) at 1.11 eV. That puts (+1/−1) 0.16 eV below HSE06's conduction-band bottom.", "At a charge of +1, it has 1 S at 1.38 Å. At a charge of 0, with one unpaired electron and 65% of the atoms' spin on two Mo, it has 1 S at 1.36 Å.", "In r²SCAN another spin lay about as low at a charge of −1. The hybrid wasn't run with that spin, so such a charge may be more stable than it seems here.", "The remaining notes are on the crystal's structure and ground state.", "At its size, the gap in r²SCAN+rVV10 is typically 20 to 40% too narrow, by our tests, and can be under half the real one."]}, "run_times": {"this_property": ["Our DFT code, r²SCAN DFPT permittivity and Born charges with their ground state (6 atoms, 225 k-points, further k-points of its own for the field's response): 11 s on 16 vCPUs (AMD EPYC).", "Our DFT code, RPA@r²SCAN dielectric matrix at one q-point with its ground state (6 atoms, 9 k-points, 1,041 empty bands, 150 eV screening cutoff): 19 s on 16 vCPUs (Intel Xeon).", "Our DFT code, DD-RSH-CAM single point, 2 runs (6 atoms, 225 k-points): 33 to 36 s each on 16 vCPUs (AMD EPYC).", "Our DFT code, DD-RSH-CAM's screened stand-in single point with band energies (6 atoms, 225 k-points, bands at 1 k-point): 36 s on 16 vCPUs (AMD EPYC).", "Our DFT code, r²SCAN single point, 2 runs (6 atoms): 5 s (98 k-points) and 9 s (432 k-points) on 4 vCPUs.", "Our DFT code, r²SCAN single point with band energies, 3 runs (6 atoms, 225 k-points): from 5 s (bands at 21 k-points) to 13 s (bands at 179 k-points) on 4 vCPUs (AMD EPYC), summing to 26 s.", "Our DFT code, HSE06 single point with band energies (6 atoms, 225 k-points, bands at 1 k-point): 59 s on 16 vCPUs (AMD EPYC).", "Our DFT code, HSE06 single point (6 atoms, 225 k-points): 38 s on 16 vCPUs (AMD EPYC).", "Our DFT code, r²SCAN single point with band energies (6 atoms, 225 k-points, bands at 4 k-points): 6 s on 4 vCPUs (AMD EPYC).", "Our DFT code, r²SCAN DFPT Γ-point phonons, permittivity and Born charges with their ground state (6 atoms, 225 k-points, further k-points of its own for the field's response): 25 s on 16 vCPUs (AMD EPYC).", "pydefect, finite-size charge corrections, 19 runs: 2 to 3 s each on 4 vCPUs, summing to 40 s.", "Its runs, timed or not, include those on the perfect crystal, and the semilocal search for the defect's structures."]}}